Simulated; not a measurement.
{"formula": "RbNa2InBr6", "space_group": "R3", "property": "effective masses", "method": {"name": "r²SCAN+rVV10 without spin–orbit coupling or phonons, as the bare bands' conductivity masses, averaged over each edge's carriers at 300 K", "program": "The DFT code and BoltzTraP2 26.3.1", "known_error": "We have no test on bands as narrow as its holes', whose masses depend strongly on the functional, and whose real carriers often hop as small polarons, while in our tests the electrons' masses of 12 semiconductors were 8% off HSE06's."}, "notes": ["A carrier's mass is the harmonic mean over directions.", "The distance to the next band is the least at one k-point, among the states within 0.1 eV of the edge.", "Spin–orbit coupling on its heavy atoms can change the masses markedly.", "Coordinates of k are in the reciprocal axes of the conventional cell.", "The remaining notes are on the crystal's structure and ground state.", "The gap of a halide in r²SCAN+rVV10 is typically 25 to 35% too narrow, by our tests."], "structure": {"cell": {"a": 7.395, "c": 20.256}, "sites": [["Rb", "3a", 0, 0, 0], ["Na", "3a", 0, 0, 0.1945], ["Na", "3a", 0, 0, 0.7149], ["In", "3a", 0, 0, 0.5253], ["Br", "9b", 0.0271, 0.3617, 0.1186], ["Br", "9b", 0.0873, 0.734, 0.2752]], "relaxed_in": "r²SCAN+rVV10", "starting_structure": "a calculated one from the Alexandria database"}, "values": {"electron_mass_mₑ": 0.79, "electron_masses_by_direction_mₑ": {"in the ab plane": 0.73, "along c": 0.94}, "electron_density_of_states_mass_mₑ": 0.72, "effective_density_of_conduction_states_at_300_K_per_cm3": 1.5e+19, "conduction_bottom_at": "Γ", "distance_to_the_next_conduction_band_eV": 2.57, "hole_mass_mₑ": 11, "hole_masses_by_direction_mₑ": {"in the ab plane": 10, "along c": 13}, "hole_density_of_states_mass_mₑ": 18, "effective_density_of_valence_states_at_300_K_per_cm3": 1.9e+21, "valence_top_at": "near k = (0, 0.33, 0.92)", "distance_to_the_next_valence_band_eV": 0.0}, "ground_state": {"method": "r²SCAN+rVV10", "program": "dft", "energy_above_hull_meV_per_atom": 47, "magnetic_order": "none"}, "run_times": {"this_property": ["r²SCAN+rVV10 single point with band energies, 2 runs (10 atoms, 3×3×3 k-mesh): 13 s (bands at 1 k-point) and 23 s (bands at 35 k-points) on 4 vCPUs (Intel Xeon).", "r²SCAN+rVV10 single point with band energies, 4 runs (10 atoms, 3×3×3 k-mesh): from 7 s (bands at 52 k-points) to 23 s (bands at 320 k-points) on 16 vCPUs, summing to 63 s.", "BoltzTraP2, band interpolation and Boltzmann transport (10 atoms, 9 bands, 304 irreducible k-points): 5 s on 4 vCPUs (AMD EPYC).", "Together these used 20 vCPU-minutes."]}}